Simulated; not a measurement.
{"fragment": "SiHCl3", "formula": "SiHCl3", "covered_by": "CO*, 6 in the cell, or 6.2 a nm²", "face": "CsCl-type RuSi(110)", "about": "Part of a network of reactions for the thermal atomic layer deposition of RuSi on itself. The slab was cut from the crystal at rev-vdW-DF2's lattice (a = 2.931 Å), and is 6.3 Å thick, with its lowest 50% of atoms held and Ru and Si outermost. In rev-vdW-DF2 it had the lowest surface energy of 8 endings of 5 low-index faces that aren't polar, each in its smallest cell, at chemical potentials midway between those of the film's equilibria with its two neighbouring solids. In rev-vdW-DF2's tests of this slab with Cl, CO and an adatom, a finer k-mesh than the energies' moved an energy of adsorption by up to 0.03 eV (1.5%), a wider cell (where the site was the same) by 0.02 eV (1.1%), and more held layers by 0.04 eV (2.2%), where the percentages are of those energies' mean size. The film is taken to be this form of the crystal, though it may grow in another, or be amorphous.", "method": "Plane-wave PAW DFT in our DFT code. rev-vdW-DF2 made the structures and vibrations, from starts that learned potentials proposed, and r²SCAN+rVV10, optB88-vdW and RPBE are single points on those structures. optB88-vdW is close kin to rev-vdW-DF2, so their agreement shows little. RPBE has no dispersion, so it binds large fragments too weakly, to the slab and to each other. A star marks what is adsorbed. Energies are electronic, with no zero-point energy unless they say so. PET-MAD ran with D3 dispersion. The slab is Ru32Si32, with its lowest 32 atoms held, in a cell of 0.97 nm² by 25 Å, with a dipole correction. Its k-mesh is 2×2 shifted for structures and 3×3 for energies, which are extrapolated from a Gaussian smearing of 0.2 eV. Each energy had a search for lower electronic states. rev-vdW-DF2's also tested for a magnet, and the other methods have spin only where it found one. In a bond or a structure the slab's atoms are marked (s) and the layer's (l), and z is from the slab's highest atom under the layer alone. Atoms count as bonded within 1.22 times the sum of their covalent radii plus 0.1 Å, and hollows of different stacking aren't told apart. Wavenumbers are with the slab held still, so by the reduced mass the stretch of a bond to one of its atoms is too low, by up to about half where that atom is much the lighter. The layer is held still too, so the stretch of a heavy atom's bond to one of its light atoms can be several times too low. The layer's copies are spectators, and whatever the equation names is added to them. Every structure has that same count, which stay whole on the slab but are arranged anew, and its energy is taken against the layer alone, as its own search arranged it, which needn't be the lowest way. What is added can squeeze the spectators into the rest of a small cell, which can cost more than on a wide face at this coverage. Only a metal atom that is added, bare or in a complex, may bond to spectators, and not if one of its ligands is their like. Any other bond to one counts as another species, and so as another step. Whether such a layer would form, or last at a process's temperature, isn't tested here.", "the_layer_alone_in_rev-vdW-DF2": {"copies_by_their_bonds": {"C to 1 Ru": 6}}, "known_errors": ["Against 9 binding energies of H, O and small molecules on Ru, Rh and Ir, derived from measurements, the mean absolute error was 0.33 eV (29% of the mean size) in rev-vdW-DF2, 0.49 (43%) in r²SCAN+rVV10, 0.33 (29%) in optB88-vdW and 0.29 (25%) in RPBE. In rev-vdW-DF2, all of them were too strong. RPBE's error is mostly that of NH₃ and two alkanes, which it binds too weakly or not at all. In rev-vdW-DF2, 7 differences between them of over 0.2 eV (0.61 on average) were 25% off, and 100% had the right sign. So rev-vdW-DF2 missed our pass mark (0.2 eV and 25%, with differences under 50% off and 85% right in sign). Trends between faces are barely tested. No measured case had a halogen, a precursor or a large ligand, or was on Mo or a compound.", "That check is of clean faces. Among spectators only two values were checked, water's binding among O on Ru and CO's barrier to burning among O on Rh (with 0.44 of a layer, against the measured 0.5), and the mean absolute error was 0.18 eV (20% of the mean size) in rev-vdW-DF2, 0.33 (37%) in r²SCAN+rVV10, 0.18 (21%) in optB88-vdW and 0.27 (30%) in RPBE. These are too few for a pass.", "A lower arrangement may exist. A fragment that is no step's reactant has seldom had such a start.", "Of 161 random states and tops on covered faces, a search twice as long from another seed found one lower by over 0.1 eV for 29 (18%), by 1.12 eV at most, and only a higher one for 25. It found one for 1 of the 2 that had none.", "In 14 random cases with no spin in the narrower cells, VASP's r²SCAN+rVV10 gave the saddles' heights over their two ends within 0.008 eV of this program's on average (1.0% of their mean size), and 0.04 eV at worst."], "search": "The learned potential PET-MAD relaxed 56 starts, and then 32 changes to the lowest. The starts brought the free molecule down onto the layer or into a hole in it, or took its poses from the clean face, so a lower form may lie behind a barrier. Some were set aside, as it broke up (2 starts). Another learned potential relaxed the lowest again. DFT relaxed 6 of the proposed structures.", "reaction": "SiHCl3(g) → SiHCl3*", "its_energy_eV": {"covered": {"rev-vdW-DF2": -0.48, "r²SCAN+rVV10": -0.65, "optB88-vdW": -0.64, "RPBE": 0.49, "range": "1.14 eV, 202% of their mean size (0.17 eV without RPBE)", "signs": "differ, but only by RPBE's"}}, "in_rev-vdW-DF2": {"bonded": "it lies clear of the slab", "bonds_to_the_slab_Å": "none, and the nearest contact is 3.16 Å", "own_bonds_Å": {"Cl1–Si2": 2.03, "Si2–H3": 1.48, "Si2–Cl4": 2.05, "Si2–Cl5": 2.05}, "bader_charge_e": -0.01, "bader_charges_e": {"Cl1": -0.72, "Si2": 2.8, "H3": -0.63, "Cl4": -0.73, "Cl5": -0.73}, "work_function_eV": {"the_layer_alone": 5.67, "with_it": 5.66}, "wavenumbers_cm-1": "22 27 29 38 41 54 164 169 240 464 558 579 748 793 2213", "to_the_nearest_spectators_Å": ["Cl5–O(l) 3.41", "Cl4–O(l) 3.45", "Si2–O(l) 3.55"], "structure_Å": "Cl1 0.00 0.00 5.61; Si2 0.05 -1.02 3.85; H3 0.05 -0.08 2.71; Cl4 1.74 -2.18 3.76; Cl5 -1.61 -2.22 3.69; O(l) -2.23 -5.51 3.05; O(l) 4.82 -3.50 2.95; O(l) 2.44 1.49 3.05"}, "notes": ["So that value says nothing of the layer's effect, and isn't given."], "run_times": ["a search for a fragment's layers with the learned potential PET-MAD (92 atoms): 1,372 s on 16 vCPUs (AMD EPYC).", "anneals by molecular dynamics, and relaxations with a learned potential, and not DFT (76 atoms): 104 s on one shared H100.", "relaxations with a learned potential, and not DFT, 2 runs (76 to 81 atoms): 1 to 5 s each on one shared H100.", "rev-vdW-DF2 relaxation of a slab in our DFT code, 11 runs (76 to 81 atoms): 76 to 315 s each on 16 vCPUs (AMD EPYC, Intel Xeon).", "rev-vdW-DF2 single point on a slab in our DFT code, with a search for lower electronic states, 4 runs (76 to 81 atoms): 21 to 458 s each on 16 vCPUs (AMD EPYC).", "a search for a fragment's poses with the learned potential PET-MAD (69 atoms): 406 s on 16 vCPUs (AMD EPYC).", "a search for a fragment's poses among spectators with the learned potential PET-MAD (81 atoms): 371 s on 16 vCPUs (AMD EPYC).", "r²SCAN+rVV10 single point on a slab in our DFT code, with a search for lower electronic states, 2 runs (76 to 81 atoms): 108 to 425 s each on 16 vCPUs (AMD EPYC, Intel Xeon).", "optB88-vdW single point on a slab in our DFT code, with a search for lower electronic states, 2 runs (76 to 81 atoms): 35 to 119 s each on 16 vCPUs (AMD EPYC).", "RPBE single point on a slab in our DFT code, with a search for lower electronic states, 2 runs (76 to 81 atoms): 60 to 74 s each on 16 vCPUs (Intel Xeon).", "rev-vdW-DF2 force constants of an adsorbate by finite differences in our DFT code (81 atoms): 353 s on 16 vCPUs (AMD EPYC)."]}